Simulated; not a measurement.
{"formula": "Zr2ON2", "space_group": "P1", "property": "point defect", "of": {"defect": "Nb on Zr's site", "site": ["Zr", "1a", 0.0012, 0.4944, 0.5106]}, "method": {"name": "r²SCAN supercell at one k-point, searched from several starting structures in PBEsol, relaxed in VASP, given its energies by single points in our DFT code, corrected for its size, and set against HSE06's band edges", "program": "VASP 6.6.1 for the supercells' structures, with our DFT code for their energies, our DFT code for the band edges and the permittivity, and pydefect 0.10.1 for the correction", "known_error": "Twenty donors' levels were 0.15 eV from measured ones on average, but the seven deeper than 0.1 eV were 0.4 off and the worst 1.4; formation energies were 0.5 eV off for Schottky and Frenkel pairs, nearly all in halides, and a like calculation of neutral oxygen vacancies was 0.8 eV off. All those tests but the oxygen vacancies' had VASP's energies for the supercells, and not our DFT code's. The cells weren't relaxed again in our DFT code, which would usually change the energies only slightly."}, "notes": ["Charges from +1 to −1 were calculated, in a supercell of 80 atoms whose images lie 10.1 Å apart. There, at one mean-value k-point, away from Γ, VASP relaxed 13 defect structures with PBEsol, and then, with r²SCAN, the best at each charge that the defect held. A relaxation stops, often at its first step in the second functional, once it is predicted to gain under 4 meV more in the first or 8 meV in the second, and that gain is counted. One that runs out of steps may have up to 50 meV left. The size correction (after Kumagai and Oba) uses a static permittivity of 26 to 30 by axis. Of three sites it is on the one that is lowest at a charge of +1, by 0.09 and 0.40 eV in PBEsol. Its other charges were started only there, and on another site its levels may differ. Of the 16 sites that Zr has, only three were calculated.", "Where Nb has a partly filled d or f shell, its levels are less sure, since r²SCAN misplaces such a shell.", "The remaining notes are on the crystal's structure and ground state.", "The gap in r²SCAN is typically 20 to 30% too narrow, by our tests."], "caution": "Some of these results are doubtful; see the notes after them.", "structure": {"cell": {"a": 8.784, "b": 8.788, "c": 8.79, "alpha": 109.63, "beta": 109.41, "gamma": 109.35}, "sites": [["Zr", "1a", 0, 0, 0], ["Zr", "1a", 0.0012, 0.4944, 0.5106], ["Zr", "1a", 0.0302, 0.2719, 0.8198], ["Zr", "1a", 0.21, 0.2385, 0.5383], ["Zr", "1a", 0.2387, 0.0142, 0.7858], ["Zr", "1a", 0.2442, 0.5279, 0.2992], ["Zr", "1a", 0.2882, 0.8159, 0.0389], ["Zr", "1a", 0.4627, 0.7696, 0.749], ["Zr", "1a", 0.4892, 0.0564, 0.5672], ["Zr", "1a", 0.5119, 0.5708, 0.0764], ["Zr", "1a", 0.529, 0.2729, 0.3287], ["Zr", "1a", 0.7157, 0.7443, 0.5426], ["Zr", "1a", 0.7391, 0.5291, 0.7797], ["Zr", "1a", 0.7413, 0.0186, 0.2923], ["Zr", "1a", 0.7876, 0.3154, 0.0439], ["Zr", "1a", 0.9616, 0.7697, 0.2564], ["O", "1a", 0.0242, 0.7512, 0.0315], ["O", "1a", 0.2342, 0.5567, 0.0456], ["O", "1a", 0.2908, 0.3005, 0.824], ["O", "1a", 0.4725, 0.4809, 0.2714], ["O", "1a", 0.5227, 0.0641, 0.8366], ["O", "1a", 0.7342, 0.2477, 0.2363], ["O", "1a", 0.7813, 0.2852, 0.7797], ["O", "1a", 0.9894, 0.0372, 0.2551], ["N", "1a", 0.0071, 0.2542, 0.0601], ["N", "1a", 0.0186, 0.5684, 0.2999], ["N", "1a", 0.2052, 0.7559, 0.7557], ["N", "1a", 0.2159, 0.9833, 0.5178], ["N", "1a", 0.2618, 0.49, 0.5256], ["N", "1a", 0.2816, 0.0721, 0.0606], ["N", "1a", 0.4769, 0.3012, 0.5524], ["N", "1a", 0.4851, 0.7976, 0.5154], ["N", "1a", 0.5129, 0.0191, 0.324], ["N", "1a", 0.5205, 0.7866, 0.0185], ["N", "1a", 0.7003, 0.5104, 0.012], ["N", "1a", 0.72, 0.7672, 0.8053], ["N", "1a", 0.7611, 0.7989, 0.3323], ["N", "1a", 0.7878, 0.5335, 0.556], ["N", "1a", 0.974, 0.2637, 0.5613], ["N", "1a", 0.9777, 0.9957, 0.742]], "relaxed_in": "r²SCAN", "starting_structure": "a calculated one from the Materials Project"}, "values": {"host_band_gap_eV": 2.65, "stable_charges": [1, 0], "further_charges_may_be_stable": true, "transition_levels": [{"charges": "+1/0", "above_valence_band_eV": null, "below_conduction_band_eV": null}], "formation_energy_with_fermi_level_at_valence_band_top_eV": {"+1": -1.48, "0": null}, "formation_energy_with_fermi_level_in_mid_gap_eV": -0.16, "growth_for_these_energies": {"favours_the_defect": "most", "chemical_potentials_from_elements_at_0_K_eV": {"Nb": -1.63, "Zr": -2.89}, "in_equilibrium_with": ["N₂ gas at 1000 K and 1 bar", "solid NbN from the Materials Project", "solid ZrO₂ from the Materials Project"]}, "unpaired_electrons": {"+1": 0, "0": 1}}, "ground_state": {"method": "r²SCAN", "program": "our DFT code", "energy_above_hull_meV_per_atom": 0, "magnetic_order": "none"}, "notes_on_the_results": {"notes": ["Aligned by the mean electrostatic potential, HSE06's valence-band top lies 0.48 eV below r²SCAN's, and its conduction-band bottom 0.22 eV above r²SCAN's, whose gap is 1.96 eV with the supercell's settings. Unless it is said below, a deep level stays put while those edges move, so its depth changes by that edge's shift.", "The formation energies and levels are from single points in our DFT code with r²SCAN, at the same k-point, on the structures that VASP relaxed: the perfect cell's and the defect's at charges of +1, 0 and −1, and also as the trapped electron distorts it. The elements' energies are our DFT code's too, as the chemical potentials are. The structures, the spins and the orbitals that decide which states count are VASP's. So are r²SCAN's own gap and band edges above.", "It isn't known whether the defect can turn negative.", "At a charge of +1, it has 5 N at 2.00 to 2.24 Å and 1 O at 2.38 Å, where Zr had 5 N at 2.12 to 2.26 Å and 1 O at 2.32 Å. At a charge of 0 the defect has the localised electron. 49% of its orbital is on one Nb. The Nb's 5 bonds to N, of 2.00 to 2.24 Å, lengthen by between 0.02 and 0.06 Å, and its bond to O, of 2.38 Å, hardly changes.", "These further numbers aren't settled. The distortion that traps the electron costs 0.46 eV, so that its light would peak at 2.17 eV.", "At a charge of 0 the electron is loosely trapped. In our tests such ones came out up to 1.1 eV deeper than in HSE06, so that charge's energy and levels aren't settled.", "These numbers aren't settled, and are only for information. With the Fermi level at the valence-band top, the formation energy came out at 1.15 eV at a charge of 0. A localised carrier's energy is from an orbital of the distorted cell without it, and moves with its band edge from r²SCAN to HSE06. Counted from the valence-band top, the runs put the level (+1/0) at 2.63 eV.", "N₂ and O₂ are taken as no richer than at 1000 K and 1 bar, and all else is at 0 K. With the Fermi level less than 1.48 eV above the valence-band top its energy is below zero, so it would form until it had pushed the Fermi level back.", "Only the nearest neighbours are listed, so longer bonds may be left out. HSE06 often makes so wide a gap too narrow, by a few tenths of an eV or, in the widest, by over 2 eV, so levels may lie further from one edge or both than is given, and one just inside the true gap may be missed. The edges' error also passes into the formation energies of charged states, and of those with a shallow or localised carrier.", "Another form of this crystal is 2 meV per atom lower, so this one may be unstable to a distortion that this supercell can't hold."]}, "run_times": {"this_property": ["Our DFT code, r²SCAN single point (40 atoms, 3×3×3 k-mesh): 23 s on 16 vCPUs (Intel Xeon).", "Our DFT code, HSE06 single point with band energies (40 atoms, 3×3×3 k-mesh, bands at 2 k-points): 7.7 min on 32 vCPUs (Intel Xeon).", "Our DFT code, r²SCAN single point with band energies (40 atoms, 48 k-points, bands at 4 k-points): 19 s on 16 vCPUs (Intel Xeon).", "Our DFT code, r²SCAN DFPT Γ-point phonons, permittivity and Born charges with their ground state (40 atoms, 3×3×3 k-mesh, further k-points of its own for the field's response): 8.4 min on 16 vCPUs (Intel Xeon).", "pydefect, finite-size charge corrections, 18 runs: 2 to 4 s each on 4 vCPUs, summing to 44 s.", "Our DFT code, r²SCAN single point, 5 runs (80 atoms, 1 k-point): from 79 s (charged cell) to 3.2 min (spin-polarised, charged cell) on 4 vCPUs (Intel Xeon), summing to 9.2 min.", "Our DFT code, r²SCAN single point with band energies (40 atoms, 48 k-points, bands at 12 k-points): 4.2 min on 4 vCPUs (Intel Xeon).", "Its runs, timed or not, include those on the perfect crystal, and any on an element, but not those behind its hull of competing phases."]}}